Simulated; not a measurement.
{"formula": "Na2CeTiS4", "space_group": "P2/m", "property": "band gap", "method": {"name": "HSE06, without phonons or spin–orbit coupling", "program": "dft", "known_error": "In our tests on 44 magnetic insulators of 3d metals, HSE06 missed the measured gap, mostly an edge of absorption, by 0.7 eV on average, and was usually too wide."}, "notes": ["The least direct gap is taken within one spin.", "HSE06's band edges were sought on its k-mesh, at points where the ground state's bands lie at or near their edges, and where its own levels pointed to a narrower gap. So a place that symmetry doesn't fix is usually taken from those bands, and is only rough.", "HSE06 can hold up moments and open a false gap in a compound that is really a metal, as many with one d electron or a mixed valence are.", "Coordinates of k are in the reciprocal axes of the conventional cell.", "The remaining notes are on the crystal's structure and ground state.", "r²SCAN leaves the 4f electron of trivalent Ce at the Fermi level, which can make an insulator a metal. A partly filled 4f shell has several states in r²SCAN, and a calculation can end in one that is up to 0.1 eV per atom above the lowest.", "Without a U, r²SCAN can turn an insulating sulfide or selenide with moments into a metal, as r²SCAN did GaV₄S₈ in our tests, though most such metals had no gap in HSE06 either.", "r²SCAN can give a metal moments that are too large, or that the real one lacks, and can choose the wrong order."], "caution": "The crystal's structure or ground state is in some doubt; see the notes after the results.", "structure": {"cell": {"a": 6.735, "b": 3.908, "c": 6.995, "beta": 108.74}, "sites": [["Na", "1a", 0, 0, 0], ["Na", "1e", 0.5, 0.5, 0], ["Ce", "1f", 0, 0.5, 0.5], ["Ti", "1g", 0.5, 0, 0.5], ["S", "2m", 0.2696, 0, 0.7301], ["S", "2n", 0.2852, 0.5, 0.2847]], "relaxed_in": "r²SCAN", "starting_structure": "a calculated one from the Alexandria database"}, "values": {"band_gap_eV": 1.82, "gap_type": "indirect", "valence_top_at": "near k = (0.5, 0.29, −0.12)", "conduction_bottom_at": "zone-boundary point k = (0.5, 0.5, −0.5)", "least_direct_gap_eV": 2.01, "least_direct_gap_at": "zone-boundary point k = (0.5, 0.5, −0.5)"}, "ground_state": {"method": "r²SCAN", "program": "dft", "energy_above_hull_meV_per_atom": 73, "band_gap_eV": 0.0, "magnetic_order": "ferromagnetic", "kind_of_order_is_decided_in_this_method": false}, "notes_on_the_results": {"notes": ["Both edges belong to the majority spin.", "The structure was relaxed as a metal's, since r²SCAN leaves it no gap.", "The remaining notes are on the crystal's structure and ground state.", "The magnetic order is undecided, since the lowest states are too close to rank with confidence.", "Relaxing the crystal in its magnetic order failed or led to another order, so its structure is not its own minimum.", "A distortion to a lower symmetry strains the crystal by up to 0.4% and shifts atoms by up to 0.04 Å, which is averaged out in the structure that is given."]}, "run_times": {"this_property": ["HSE06 single point with band energies (8 atoms, 84 k-points, bands at 7 k-points, spin-polarised): 28 min on 16 vCPUs (Intel Xeon)."]}}